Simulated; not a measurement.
{"formula": "CdC4O4·2H2O", "space_group": "P2_1/c", "property": "electric field gradients and quadrupole couplings", "method": {"name": "r²SCAN+rVV10", "program": "dft", "known_error": "In our tests on 74 crystals, 83 quadrupole couplings of various elements lay typically 10% from the measured ones, and within 25% four times in five, though small ones can be far off."}, "notes": ["The gradients are for atoms at rest. Vzz is the tensor's principal value of largest size. A coupling is the size of eQVzz/h, for the isotope's tabulated quadrupole moment Q (Stone, IAEA, INDC(NDS)-0833, 2021). A site's number counts its element's sites in the structure's order.", "Our tests had no ²H. Where water or a CH₃, NH₃ or NH₄ group turns, a measured coupling is an average, and can be far smaller.", "The remaining notes are on the crystal's structure and ground state.", "The gap in r²SCAN+rVV10 is typically 20 to 30% too narrow, by our tests."], "caution": "Some of these results are doubtful; see the notes after them.", "values": {"sites": {"Cd": {"Vzz_1e21_V_per_m2": 7.72, "asymmetry": 0.28}, "H1": {"Vzz_1e21_V_per_m2": 3.4, "asymmetry": 0.12, "isotope": "2H", "quadrupole_coupling_size_MHz": 0.235, "highest_NQR_line_MHz": 0.183}, "H2": {"Vzz_1e21_V_per_m2": 3.07, "asymmetry": 0.13, "isotope": "2H", "quadrupole_coupling_size_MHz": 0.212, "highest_NQR_line_MHz": 0.166}, "H3": {"Vzz_1e21_V_per_m2": 2.81, "asymmetry": 0.08, "isotope": "2H", "quadrupole_coupling_size_MHz": 0.194, "highest_NQR_line_MHz": 0.149}, "H4": {"Vzz_1e21_V_per_m2": 2.35, "asymmetry": 0.1, "isotope": "2H", "quadrupole_coupling_size_MHz": 0.163, "highest_NQR_line_MHz": 0.126}, "C1": {"Vzz_1e21_V_per_m2": 3.33, "asymmetry": 0.52}, "C2": {"Vzz_1e21_V_per_m2": 3.28, "asymmetry": 0.75}, "C3": {"Vzz_1e21_V_per_m2": 3.7, "asymmetry": 0.53}, "C4": {"Vzz_1e21_V_per_m2": 3.48, "asymmetry": 0.49}, "O1": {"Vzz_1e21_V_per_m2": -11.5, "asymmetry": 0.83, "Vzz_axis": "at 85° to its shortest bond (to C)", "isotope": "17O", "quadrupole_coupling_size_MHz": 7.15, "highest_NQR_line_MHz": 1.94}, "O2": {"Vzz_1e21_V_per_m2": -12.9, "asymmetry": 0.7, "Vzz_axis": "along c", "isotope": "17O", "quadrupole_coupling_size_MHz": 7.98, "highest_NQR_line_MHz": 2.22}, "O3": {"Vzz_1e21_V_per_m2": -11.8, "asymmetry": 0.85, "Vzz_axis": "at 89° to its shortest bond (to C)", "isotope": "17O", "quadrupole_coupling_size_MHz": 7.29, "highest_NQR_line_MHz": 1.98}, "O4": {"Vzz_1e21_V_per_m2": 8.65, "asymmetry": 0.92, "Vzz_axis": "at 32° to the line to its nearest atom, an H", "isotope": "17O", "quadrupole_coupling_size_MHz": 5.35, "highest_NQR_line_MHz": 1.44}, "O5": {"Vzz_1e21_V_per_m2": -10.8, "asymmetry": 0.76, "Vzz_axis": "at 89° to its shortest bond (to C)", "isotope": "17O", "quadrupole_coupling_size_MHz": 6.69, "highest_NQR_line_MHz": 1.84}, "O6": {"Vzz_1e21_V_per_m2": -11.2, "asymmetry": 0.81, "Vzz_axis": "at 84° to its shortest bond (to C)", "isotope": "17O", "quadrupole_coupling_size_MHz": 6.93, "highest_NQR_line_MHz": 1.89}}}, "structure": {"cell": {"a": 8.256, "b": 11.976, "c": 6.132, "beta": 104.84}, "sites": [["Cd", "4e", 0.23, 0.1308, 0.1912], ["H", "4e", 0.0456, 0.5572, 0.7717], ["H", "4e", 0.2378, 0.5953, 0.8245], ["H", "4e", 0.257, 0.14, 0.6638], ["H", "4e", 0.4289, 0.1893, 0.623], ["C", "4e", 0.1591, 0.6561, 0.3364], ["C", "4e", 0.2263, 0.5446, 0.3172], ["C", "4e", 0.3192, 0.704, 0.3225], ["C", "4e", 0.3847, 0.5921, 0.2996], ["O", "4e", 0.0275, 0.6996, 0.3618], ["O", "4e", 0.1619, 0.5316, 0.8247], ["O", "4e", 0.1731, 0.055, 0.8202], ["O", "4e", 0.3027, 0.1958, 0.5744], ["O", "4e", 0.3756, 0.6987, 0.831], ["O", "4e", 0.4822, 0.0515, 0.2256]], "relaxed_in": "r²SCAN+rVV10", "starting_structure": "a measured one from the Crystallography Open Database"}, "ground_state": {"method": "r²SCAN+rVV10", "program": "dft", "energy_above_hull_meV_per_atom": 207, "magnetic_order": "none"}, "notes_on_the_results": {"notes": ["By Löwdin's projections, O1's p orbital along the axis of Vzz holds 1.82 electrons, and the two across it 1.53 each on average; O2's p orbital along the axis of Vzz holds 1.95 electrons, and the two across it 1.60 each on average; O3's p orbital along the axis of Vzz holds 1.80 electrons, and the two across it 1.54 each on average. These counts move charge from anions to cations, so they compare only between sites with like neighbours, and to about 0.03 electron. In our tests such counts followed large changes of a gradient, but not always those of about 10%.", "Where the asymmetry is near 1, Vzz's sign and axis say little."]}, "run_times": {"this_property": ["r²SCAN+rVV10 single point with electric field gradients (60 atoms, 90 k-points): 27 s on 16 vCPUs (AMD EPYC).", "r²SCAN+rVV10 single point (60 atoms, 90 k-points): 56 s on 16 vCPUs (Intel Xeon).", "Together these used 22 vCPU-minutes."]}}